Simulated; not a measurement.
{"formula": "Rh3B2", "space_group": "R-3c", "property": "plasma frequency and Fermi velocity", "method": {"name": "r²SCAN", "program": "The DFT code and BoltzTraP2 26.3.1", "known_error": "In our tests on 28 metals, its plasma frequencies missed the measured ones by 13% in the median and were mostly too high, most of all in the magnets Fe and FeSn, at 1.7 and 2.6 times the measured."}, "notes": ["BoltzTraP2 interpolated the bands from 4237 irreducible k-points. The sums over the Fermi surface are at 300 K, without spin–orbit coupling. The plasma frequency is Drude's, unscreened. All electrons are taken to have one mean free path λ, which isn't calculated. Correlations that make electrons heavier are left out."], "values": {"plasma_frequency_eV": 4.33, "rms_fermi_velocity_1e5_m_per_s": 4.46, "resistivity_times_mean_free_path_1e-16_ohm_m2": 12.4, "lowest_plasma_frequency_eV": 4.31, "highest_plasma_frequency_eV": 4.37, "resistivity_times_mean_free_path_along_best_axis_1e-16_ohm_m2": 12.1, "resistivity_times_mean_free_path_along_worst_axis_1e-16_ohm_m2": 12.9}, "structure": {"cell": {"a": 5.148, "c": 14.912}, "sites": [["Rh", "18e", 0.3216, 0, 0.25], ["B", "12c", 0, 0, 0.1592]], "relaxed_in": "r²SCAN", "starting_structure": "a calculated one from the Alexandria database"}, "ground_state": {"method": "r²SCAN", "program": "dft", "energy_above_hull_meV_per_atom": 42, "magnetic_order": "none"}, "notes_on_the_results": {"notes": ["The plasma frequency is 4.31 eV in the ab plane and 4.37 along c, with a root mean square of 4.33. On their own k-mesh, these sums have 0.41 states per eV and atom at the Fermi level.", "The resistivity times λ is 12.1 × 10⁻¹⁶ Ω m² in the ab plane and 12.9 along c, with a harmonic mean of 12.4.", "The remaining notes are on the crystal's structure and ground state.", "The crystal lies 42 meV per atom above another structure of this formula, one from our own calculations in space group P6_3/mmc."]}, "run_times": {"this_property": ["r²SCAN single point with band energies (10 atoms, 432 k-points, bands at 85 k-points): 11 s on 4 vCPUs (AMD EPYC).", "r²SCAN single point with band energies, 10 runs (10 atoms, 432 k-points): from 9 s (bands at 198 k-points) to 19 s (bands at 1,413 k-points) on 16 vCPUs (AMD EPYC), summing to 2.3 min.", "BoltzTraP2, band interpolation and Boltzmann transport, 4 runs (10 atoms, 6 bands): from 8 s (85 irreducible k-points) to 21 s (1,469 irreducible k-points) on 4 vCPUs (AMD EPYC), summing to 46 s.", "BoltzTraP2, band interpolation and Boltzmann transport (10 atoms, 6 bands, 4,237 irreducible k-points): 82 s on 32 vCPUs (AMD EPYC).", "Together these used 85 vCPU-minutes."]}}